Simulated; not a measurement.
{"formula": "Fe2Al", "space_group": "Cmcm", "property": "orbital make-up of the electronic states", "method": {"name": "r²SCAN, with Löwdin's projections of the states", "program": "our DFT code", "known_error": "In our tests on 61 crystals, our DFT code and VASP agreed within 0.05 eV on a centre and 1 point on a share nine times in ten, but another choice of orbitals often changes a share by 10 to 60% of itself, and typically moves a centre by 0.1 eV, or by 0.3 for an early metal's d and 0.7 for a metal's p."}, "notes": ["Our DFT code projects the states on free atoms' orbitals, made orthogonal by Löwdin's method, and our own script averages over energy, so counts and shares are approximate.", "A shell's centre is the mean energy of the middle 80% of its filled states, over all its element's atoms, and its marks are the means around their 10% and 90% points. Its count includes its share of the bonds, so a formally empty shell has one too.", "Energies are from the Fermi level, and states are counted down to −12 eV, or −17 for Al 3p. A shell may have gaps between its marks, so its centre is a mean and needn't be a level. Weight in a distant band can pull a mark far out, and the centre too.", "Densities of states are of both spins, and are converged to about 5%, except beside narrow peaks and in dips. Those at the Fermi level are averaged over about 0.1 eV, so beside a steep edge they take in its tail.", "The rest of the states lies in shells that aren't named, such as most elements' outer s, or in no orbital, as between the atoms. Most metals' empty p shells aren't projected on, so their neighbours' counts and shares take in part of that weight.", "The remaining notes are on the crystal's structure and ground state.", "r²SCAN puts the magnetic metals Cr, Fe and Co too low in energy beside many of their compounds, so one that has been made can seem unstable, most of all where that element is among its competing phases.", "r²SCAN can give a metal moments that are too large, or that the real one lacks, and can choose the wrong order."], "values": {"filled_shells": {"Fe 3d": {"electrons_per_atom": 6.8, "centre_eV": -2.77, "lower_mark_eV": -4.7, "upper_mark_eV": -1.0}, "Al 3p": {"electrons_per_atom": 2.6, "centre_eV": -3.98, "lower_mark_eV": -7.5, "upper_mark_eV": -1.1}}, "states_at_the_fermi_level_per_eV_per_atom": 0.45, "mean_states_per_eV_per_atom_in_ranges_from_the_fermi_level": {"−1.5 to 0 eV": 0.68, "−0.3 to 0 eV": 0.38, "0 to 0.3 eV": 0.61, "0 to 1.5 eV": 0.66}, "shares_at_the_fermi_level_percent": {"Fe 3d": 72, "Al 3p": 16, "the rest": 12}, "states_at_the_fermi_level_per_eV_per_atom_of_its_element": {"Fe 3d": 0.48, "Al 3p": 0.22}}, "structure": {"cell": {"a": 3.169, "b": 11.733, "c": 4.011}, "sites": [["Fe", "4c", 0, 0.0779, 0.25], ["Fe", "4c", 0, 0.7402, 0.25], ["Al", "4c", 0, 0.4084, 0.25]], "relaxed_in": "r²SCAN", "starting_structure": "a calculated one from the Alexandria database"}, "ground_state": {"method": "r²SCAN", "program": "our DFT code", "energy_above_hull_meV_per_atom": 44, "magnetic_order": "ferromagnetic"}, "notes_on_the_results": {"notes": ["Within 1.5 eV of the Fermi level the density of states, per eV and atom and averaged over about 0.1 eV, is highest (1.33) at the lower end of that range. Within 1.5 eV of the Fermi level it is lowest (0.37) at −0.15 eV.", "The remaining notes are on the crystal's structure and ground state.", "The crystal lies 44 meV per atom above another structure of this formula, one from Alexandria in space group P-3m1."]}, "run_times": {"this_property": ["Our DFT code, r²SCAN single point with density of states (6 atoms, 1,296 k-points, 7,056-point k-mesh for the density of states, spin-polarised): 44 s on 16 vCPUs (AMD EPYC)."]}}